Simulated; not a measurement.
{"formula": "HfZrB4", "space_group": "P6/mmm", "property": "orbital make-up of the electronic states", "method": {"name": "r²SCAN, with Löwdin's projections of the states", "program": "our DFT code", "known_error": "In our tests on 61 crystals, our DFT code and VASP agreed within 0.05 eV on a centre and 1 point on a share nine times in ten, but another choice of orbitals often changes a share by 10 to 60% of itself, and typically moves a centre by 0.1 eV, or by 0.3 for an early metal's d and 0.7 for a metal's p."}, "notes": ["Our DFT code projects the states on free atoms' orbitals, made orthogonal by Löwdin's method, and our own script averages over energy, so counts and shares are approximate.", "A shell's centre is the mean energy of the middle 80% of its filled states, over all its element's atoms, and its marks are the means around their 10% and 90% points. Its count includes its share of the bonds, so a formally empty shell has one too.", "Energies are from the Fermi level, and states are counted down to −17 eV. A shell may have gaps between its marks, so its centre is a mean and needn't be a level. Weight in a distant band can pull a mark far out, and the centre too.", "Densities of states are of both spins, and are converged to about 5%, except beside narrow peaks and in dips. Those at the Fermi level are averaged over about 0.1 eV, so beside a steep edge they take in its tail.", "The rest of the states lies in shells that aren't named, such as most elements' outer s, or in no orbital, as between the atoms. Most metals' empty p shells aren't projected on, so their neighbours' counts and shares take in part of that weight.", "These states are calculated without spin–orbit coupling, which would split Hf 5d."], "values": {"filled_shells": {"Hf 5d": {"electrons_per_atom": 3.0, "centre_eV": -4.31, "lower_mark_eV": -10.1, "upper_mark_eV": -1.4}, "Zr 4d": {"electrons_per_atom": 3.0, "centre_eV": -3.78, "lower_mark_eV": -9.2, "upper_mark_eV": -1.3}, "B 2p": {"electrons_per_atom": 2.5, "centre_eV": -5.12, "lower_mark_eV": -9.7, "upper_mark_eV": -2.6}}, "states_at_the_fermi_level_per_eV_per_atom": 0.09, "mean_states_per_eV_per_atom_in_ranges_from_the_fermi_level": {"−1.5 to 0 eV": 0.1, "−0.3 to 0 eV": 0.066, "0 to 0.3 eV": 0.11, "0 to 1.5 eV": 0.2}, "shares_at_the_fermi_level_percent": {"Zr 4d": 40, "Hf 5d": 32, "B 2p": 25, "the rest": 3}, "states_at_the_fermi_level_per_eV_per_atom_of_its_element": {"Hf 5d": 0.17, "Zr 4d": 0.21, "B 2p": 0.034}}, "structure": {"cell": {"a": 3.152, "c": 7.03}, "sites": [["Hf", "1a", 0, 0, 0], ["Zr", "1b", 0, 0, 0.5], ["B", "4h", "1/3", "2/3", 0.246]], "relaxed_in": "r²SCAN", "starting_structure": "a calculated one from the Open Quantum Materials Database"}, "ground_state": {"method": "r²SCAN", "program": "our DFT code", "energy_above_hull_meV_per_atom": 0, "magnetic_order": "none"}, "notes_on_the_results": {"notes": ["Within 1.5 eV of the Fermi level the density of states, per eV and atom and averaged over about 0.1 eV, is highest (0.39) at the upper end of that range. Within 1.5 eV of the Fermi level it is lowest (0.043) at −0.35 eV."]}, "run_times": {"this_property": ["Our DFT code, r²SCAN single point with density of states (6 atoms, 845 k-points, 5,760-point k-mesh for the density of states): 23 s on 4 vCPUs (AMD EPYC)."]}}